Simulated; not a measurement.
{"formula": "FeRh4ZnAl2", "space_group": "P4/mmm", "property": "optical response and colour of a metal", "method": {"name": "r²SCAN", "program": "dft", "known_error": "In our tests on 21 metals, its reflectance near 633 nm missed the measured one by 4 percentage points in the median, but by 19 to 28 in copper, TiN and AuAl₂, and in an earlier test by 38 in VN."}, "notes": ["The spectrum is that of independent particles, without local fields or spin–orbit coupling. The free electrons' damping isn't calculated, but taken as 0.1 eV. The transitions between bands are smeared by 0.1 eV, and their lifetimes, which would smooth peaks and dips, are left out.", "A reflectance is a flat surface's at normal incidence, and the colour is that of its mirror reflection in daylight. They and ε are means over polarisations. The film is free-standing and has that mean ε, and the sunlight is AM1.5G. The sphere is far smaller than the wavelength, and a value for a range is a mean over photon energy.", "These are the figures of the magnetic order that is given, and can change much with that order. The plasma energy and colour can be far off if the moments are false.", "The lowest plasmon is taken as the first energy at which ε₁ rises through zero with an ε₂ under 2, or under 5 if that zero is sharp. The strongest peak of energy loss can lie far higher. Over 8 eV ε₁ often grazes zero, so the plasmon can be many eV wide, and another zero could have counted. Its energy hasn't been tested against measurement.", "The remaining notes are on the crystal's structure and ground state.", "r²SCAN puts the magnetic metals Cr, Fe and Co too low in energy beside many of their compounds, so one that has been made can seem unstable, most of all where that element is among its competing phases.", "r²SCAN can give a metal moments that are too large, or that the real one lacks, and can choose the wrong order."], "values": {"unscreened_plasma_energy_of_free_electrons_eV": 4.41, "least_unscreened_plasma_energy_over_polarisations_eV": 4.14, "polarisation_of_plasmon_and_onset": "none, as they are those of the mean ε", "lowest_plasmon_eV": 19.68, "interband_onset_eV": null, "reflectance_percent": {"450 nm": 53, "550 nm": 54, "633 nm": 53, "650 nm": 53}, "permittivity_at_633_nm": {"ε1": 5.8, "ε2": 24}, "interband_ε2": {"0.5 eV": 16, "0.75 eV": 25, "1 eV": 20, "1.25 eV": 24, "1.5 eV": 24, "2 eV": 24, "3 eV": 18, "5 eV": 5.2}, "colour_CIELAB": {"L*": 78, "a*": 0, "b*": 1, "C*": 1}, "sunlight_absorbed_by_an_opaque_piece_percent": 45, "daylight_through_a_10_nm_film_percent": 19, "width_of_hyperbolic_range_eV": 0.0, "absorption_of_a_small_sphere_in_water_um2_per_um3": {"400 to 700 nm": 12, "700 to 1350 nm": 4.9}, "mean_interband_ε2_from_800_to_2500_nm": 22}, "structure": {"cell": {"a": 4.214, "c": 5.965}, "sites": [["Fe", "1a", 0, 0, 0], ["Rh", "4i", 0, 0.5, 0.2481], ["Zn", "1d", 0.5, 0.5, 0.5], ["Al", "1b", 0, 0, 0.5], ["Al", "1c", 0.5, 0.5, 0]], "relaxed_in": "r²SCAN", "starting_structure": "a calculated one from the Open Quantum Materials Database"}, "ground_state": {"method": "r²SCAN", "program": "dft", "energy_above_hull_meV_per_atom": 13, "magnetic_order": "ferromagnetic"}, "notes_on_the_results": {"notes": ["The free electrons' plasma energy is 4.41 eV (4.5 across c and 4.1 along c). The mean ε₁ first rises through zero at 0.90 eV, but with an ε₂ of 24 that is too damped to count as a plasmon. The lowest zero that is sharp, or has little loss, is the plasmon at 19.68 eV.", "Up to 8 eV, the mean ε₂ of the transitions between bands has local peaks of 25 at 0.8 eV, 25 at 1.4 eV and 6.9 at 6.5 eV. It is already over 1 at 0.3 eV, the lowest energy that is looked at, so no onset is given. A clear window, in which it stays under 1 just above the plasmon, is looked for only where the plasmon lies under 5 eV.", "Between 0.5 and 5 eV, a small sphere of it in water absorbs with its most prominent peak at 4.92 eV, where its cross-section for each volume is 78 μm² per μm³ and ε is −1.1 + 5.1i for the polarisation that absorbs most. The sphere's plasmon needs ε₁ near −3.5 and a small ε₂.", "From 0.59 eV to 0.78 eV, ε₁ is negative for one polarisation and positive for another, and that is the widest of several such stretches. But to count as hyperbolic it has to be larger in size than ε₂ in both, and no such range is 0.05 eV wide. Within that stretch it comes nearest at 0.66 eV, where ε is −19 + 26i across c and 8.0 + 38i along c."]}, "run_times": {"this_property": ["r²SCAN single point with independent-particle optics (8 atoms, 810 k-points, 405-point k-mesh for the optics, 114 bands, k·p interpolation between the k-points, spin-polarised): 1.7 min on 4 vCPUs (AMD EPYC)."]}}